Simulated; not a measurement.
{"formula": "BP", "space_group": "P6_3mc", "property": "point defect", "of": {"defect": "S on P's site"}, "method": {"name": "r²SCAN supercell at one k-point, searched from several starting structures in PBEsol, corrected for its size, and set against HSE06's band edges", "program": "VASP 6.6.1, with our DFT code for the band edges and the permittivity, and pydefect 0.10.1 for the correction", "known_error": "Twenty donors' levels were 0.15 eV from measured ones on average, but the seven deeper than 0.1 eV were 0.4 off and the worst 1.4; formation energies were 0.5 eV off for Schottky and Frenkel pairs, nearly all in halides, and a like calculation of neutral oxygen vacancies was 0.8 eV off."}, "notes": ["Charges from +1 to −1 were calculated, in a supercell of 72 atoms whose images lie 9.6 Å apart. There, at one mean-value k-point, away from Γ, VASP relaxed nine defect structures with PBEsol, and then, with r²SCAN, the best at each charge that the defect held. A relaxation stops, often at its first step in the second functional, once it is predicted to gain under 4 meV more in the first or 8 meV in the second, and that gain is counted. One that runs out of steps may have up to 50 meV left. The size correction (after Kumagai and Oba) uses a static permittivity of 8.6 to 9.1 by axis.", "Only the nearest neighbours are listed, so longer bonds may be left out.", "The remaining notes are on the crystal's structure and ground state.", "A real form can lie above another if it is made at high pressure or temperature. DFT can also misrank two forms, as r²SCAN puts rutile above anatase, and hcp Co above bcc.", "The gap in r²SCAN is typically 20 to 30% too narrow, by our tests."], "caution": "Some of these results are doubtful; see the notes after them.", "values": {"host_band_gap_eV": 1.71, "stable_charges": [1, 0], "further_charges_may_be_stable": true, "transition_levels": [{"charges": "+1/0", "above_valence_band_eV": null, "below_conduction_band_eV": null}], "formation_energy_with_fermi_level_at_valence_band_top_eV": {"+1": 0.64, "0": null}, "formation_energy_with_fermi_level_in_mid_gap_eV": 1.49, "growth_for_these_energies": {"favours_the_defect": "most", "chemical_potentials_from_elements_at_0_K_eV": {"S": -0.69, "P": -0.67}, "in_equilibrium_with": ["solid BS from our own calculations"]}, "unpaired_electrons": {"+1": 0, "0": 1}}, "structure": {"cell": {"a": 3.191, "c": 5.295}, "sites": [["B", "2b", "1/3", "2/3", 0], ["P", "2b", "1/3", "2/3", 0.3742]], "relaxed_in": "r²SCAN", "starting_structure": "a calculated one from the Materials Project"}, "ground_state": {"method": "r²SCAN", "program": "our DFT code", "energy_above_hull_meV_per_atom": 14, "magnetic_order": "none"}, "notes_on_the_results": {"notes": ["Aligned by the mean electrostatic potential, HSE06's valence-band top lies 0.38 eV below r²SCAN's, and its conduction-band bottom 0.11 eV above r²SCAN's, whose gap is 1.22 eV with the supercell's settings. Unless it is said below, a deep level stays put while those edges move, so its depth changes by that edge's shift.", "It isn't known whether the defect can turn negative.", "At a charge of +1, it has 4 B at 1.97 to 2.00 Å, where P had 4 B at 1.96 Å. At a charge of 0 the defect has the localised electron. 32% of its orbital is on one B, with 17% on one S nearby. The B's bond to S, of 1.97 Å, lengthens by 0.24 Å, and its 3 bonds to P, of 1.97 Å, shorten by 0.05 Å.", "The following capture's numbers are only for information, and aren't settled, since the energy of one of its two charges isn't. At a charge of 0 the defect can capture a hole from the valence-band top, which frees 1.56 eV. The atoms then move, by 0.9 amu^½ Å in mass-weighted distance, and give 0.26 eV to phonons, so the emission peaks at 1.30 eV. By the forces that set off that motion, the phonons' mean energy is 60 meV, and so the Huang–Rhys factor is 4.3. That makes the band 0.29 eV wide at half its height in the cold, and 0.32 eV at 300 K. The two states' parabolas cross 1.7 eV up, which is the classical barrier to capture without light. Any error in HSE06's gap passes into these energies.", "At a charge of −1 the extra electrons spread widely from each of the search's usual starting structures that settled in PBEsol, whose conduction band lies too low. So four distorted starting structures were relaxed again at a k-point where that band lies 0.85 eV higher. None gave a settled structure with those electrons localised in the gap. A DX centre isn't ruled out.", "At a charge of 0 the electron is loosely trapped. In our tests such ones came out up to 1.1 eV deeper than in HSE06, so that charge's energy and levels aren't settled.", "These numbers aren't settled, and are only for information. With the Fermi level at the valence-band top, the formation energy came out at 2.20 eV at a charge of 0. A localised carrier's energy is from an orbital of the distorted cell without it, and moves with its band edge from r²SCAN to HSE06. Counted from the valence-band top, the runs put the level (+1/0) at 1.56 eV.", "The remaining notes are on the crystal's structure and ground state.", "The crystal lies 14 meV per atom above another structure of this formula, a measured one (COD 9008835) in space group F-43m."]}, "run_times": {"this_property": ["Our DFT code, r²SCAN single point (4 atoms, 245 k-points): 3 s on 4 vCPUs (Intel Xeon 6975P-C).", "Our DFT code, HSE06 single point with band energies (4 atoms, 405 k-points, bands at 1 k-point): 20 s on 16 vCPUs (Intel Xeon).", "Our DFT code, r²SCAN single point with band energies (4 atoms, 486 k-points, bands at 4 k-points): 3 s on 4 vCPUs (Intel Xeon 6975P-C).", "Our DFT code, r²SCAN DFPT Γ-point phonons, permittivity and Born charges with their ground state (4 atoms, 405 k-points, further k-points of its own for the field's response): 23 s on 4 vCPUs (Intel Xeon).", "pydefect, finite-size charge corrections, 14 runs: 2 to 4 s each on 4 vCPUs (AMD EPYC), summing to 37 s.", "Its runs, timed or not, include those on the perfect crystal, and any on an element, but not those behind its hull of competing phases."]}}